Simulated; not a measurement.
{"formula": "TiMn4Sn", "space_group": "F-43m", "property": "relaxed structure and formation energy", "method": {"name": "r²SCAN", "program": "dft", "known_error": "On magnetic metals in our tests, it missed measured formation enthalpies by 0.08 eV per atom and volumes by 2% on average. Its competing phases and elements may have used any of our builds. Put on one zero, their energies agreed within 0.13 meV per atom in nine of ten, but about one magnetic run in fifty ended in another state."}, "notes": ["A learned potential took the relaxation's first steps, and DFT finished it. No distortion of lower symmetry was looked for, except any that an order of spins or orbitals brings, so the crystal may be unstable against one.", "The values with spin–orbit coupling rest on a further run, with no atom moved and the spins started along c. All the others leave it out.", "The hull is built from a list of measured and predicted phases of these elements, in the same method. Most of those were relaxed by a learned potential and then loosely by DFT, which in a few left the potential's cell as it was.", "In our tests the cohesive energies of 22 transition metals missed by 0.4 eV per atom on average, and a compound carries its elements' errors in proportion.", "The states at the Fermi level are averaged over about 0.1 eV.", "Our list of phases has no other structure of this formula, so none was compared.", "r²SCAN puts grey tin, the reference for Sn, about 0.1 eV per atom too far below white tin, the metal (against the real difference in Mehl et al., arXiv:2010.07168). So a metal's formation energy can be about 0.1 eV too high for each Sn atom, as our fit to measured intermetallics also finds, with a wide scatter. That changes its energy above the hull only where elemental Sn is a competing phase.", "r²SCAN can give a metal moments that are too large, or that the real one lacks, and can choose the wrong order."], "caution": "Some of these results are doubtful; see the notes after them.", "values": {"formation_energy_eV_per_atom": -0.026, "energy_above_hull_meV_per_atom": 125, "cohesive_energy_eV_per_atom": 3.5, "band_gap_eV": 0.0, "states_at_fermi_level_per_eV_per_atom": 0.85, "unenhanced_sommerfeld_coefficient_mJ_per_K2_per_mol_of_atoms": 2.01, "density_g_per_cm3": 7.32, "volume_Å3_per_atom": 14.6, "magnetic_order": "antiferromagnetic", "kind_of_order_is_decided_in_this_method": true, "net_moment_μB_per_formula_unit": 0.0, "formation_energy_with_spin_orbit_eV_per_atom": -0.026, "band_gap_with_spin_orbit_eV": 0.0, "states_at_fermi_level_with_spin_orbit_per_eV_per_atom": 0.85, "dimensions_of_bonding": 3, "is_polar": false, "nearest_neighbours_Å": {"Mn–Mn": 2.48, "Mn–Sn": 2.92, "Ti–Mn": 2.92}, "neighbours": {"Ti": "12 Mn at 2.92 Å and 4 Sn at 3.05 Å", "Mn": "6 Mn (3 at 2.48 and 3 at 2.51 Å), 3 Sn at 2.92 Å and 3 Ti at 2.92 Å [icosahedron]", "Sn": "12 Mn at 2.92 Å and 4 Ti at 3.05 Å"}, "lowest_mixture_of_other_formulas": [{"formula": "Mn2TiSn", "space_group": "Fm-3m", "share_of_atoms": 0.667, "formation_energy_eV_per_atom": -0.228, "structure_is_by_analogy": true}, {"formula": "Mn", "share_of_atoms": 0.333}], "energy_above_that_mixture_meV_per_atom": 125}, "structure": {"cell": {"a": 7.05}, "sites": [["Ti", "4a", 0, 0, 0], ["Mn", "16e", 0.6243, 0.6243, 0.6243], ["Sn", "4c", 0.25, 0.25, 0.25]], "relaxed_in": "r²SCAN", "before_relaxation": {"source": "a calculated one from the Alexandria database", "space_group": "F-43m", "cell": {"a": 6.832}, "sites": [["Ti", "4a", 0, 0, 0], ["Mn", "16e", 0.6245, 0.6245, 0.6245], ["Sn", "4c", 0.25, 0.25, 0.25]]}}, "notes_on_the_results": {"notes": ["The formation energy is relative to ω-Ti (lower in r²SCAN than its usual form), antiferromagnetic δ-Mn (lower in r²SCAN than its usual form) and grey Sn.", "In its magnetic order, a distortion strains the crystal by up to 0.5% and shifts atoms by up to 0.03 Å, which is averaged out in the structure that is given."]}, "run_times": {"relaxation_and_ground_state": ["The learned potential PET-OMat, first guess at the structure, which DFT may not use (6 atoms): 9 s on 4 vCPUs (AMD EPYC).", "r²SCAN single point, 5 runs (6 atoms, spin-polarised): from 13 s to 23 s (both of those: 7×7×7 k-mesh, light settings) on 4 vCPUs (AMD EPYC), summing to 84 s.", "r²SCAN relaxation (6 atoms, 8×8×8 k-mesh, spin-polarised, 8 steps): 18 s on 4 vCPUs (AMD EPYC).", "r²SCAN relaxation, 4 runs (spin-polarised): from 8 s (6 atoms, 500 k-points, 2 steps) to 28 s (12 atoms, 256 k-points, 8 steps) on 16 vCPUs (AMD EPYC), summing to 74 s.", "r²SCAN single point, 21 runs: from 4 s (6 atoms, 432 k-points, light settings) to 25 s (12 atoms, 216 k-points, spin-polarised, light settings) on 4 vCPUs (AMD EPYC), summing to 4.9 min.", "r²SCAN single point, 3 runs (12 atoms, spin-polarised): from 11 s (216 k-points, light settings) to 18 s (490 k-points) on 16 vCPUs (AMD EPYC), summing to 40 s.", "r²SCAN single point with band energies (12 atoms, 490 k-points, bands at 144 k-points, spin-polarised): 39 s on 16 vCPUs (AMD EPYC).", "r²SCAN single point with density of states (12 atoms, 108 k-points, 864-point k-mesh for the density of states, spin-polarised): 17 s on 16 vCPUs (AMD EPYC).", "r²SCAN+SOC single point with density of states (12 atoms, 108 k-points, 864-point k-mesh for the density of states): 32 s on 16 vCPUs (AMD EPYC).", "Together these used 81 vCPU-minutes."]}}